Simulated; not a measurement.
{"series": "addition to dangling bonds, as the reaction changes (crystal: Si; face: (001)-2×1; cover of the other sites: none; at neighbouring atoms of two dimers in one row (bare Ge and bare Ge))", "what_changes": "the reaction", "about": "These values are gathered from the members' own records, and the series may have further members that aren't given here. A pair of members is compared in the methods that have both. The methods disagree on it if two put it in opposite orders, each by more than any stated margin, and it's otherwise too close to tell if one is within that margin. Signs are counted likewise. A percentage is null where the mean size is within the margin. Agreement between methods doesn't show that they're right.", "quantities": [{"quantity": "the barrier from the lowest earlier minimum on the surface to the saddle, in eV", "methods_and_checks": ["Plane-wave PAW DFT on slabs in the DFT code, with no zero-point terms. A learned potential proposed the structures, r²SCAN+rVV10 converged them, and any other method is a single point on those. This sort of step missed our check against measurements. Against the measured activation energy of acetylene's sticking on Si(001), with zero-point terms added and the lowest of our mechanisms, r²SCAN+rVV10 was 0.50 eV too low (311% of its size). On the same structures the error was 0.48 eV (302%) in HSE06-D3(BJ), 0.41 eV (255%) in rev-vdW-DF2, 0.01 eV (6%) in RPBE. An apparent activation energy of sticking is only a rough measure of the saddle's energy from the gas. RPBE has no dispersion term, so can put a state that dispersion binds, as it does a large adsorbed molecule, far too high. The methods' agreement is therefore also counted without it."], "members": [{"member": "C₂H₂(g) → C₂H₂*", "note": "Its own record lists a doubt.", "r²SCAN+rVV10": 0.22, "HSE06-D3(BJ)": 0.35, "rev-vdW-DF2": 0.2, "RPBE": 0.2}, {"member": "C₂H₄(g) → C₂H₄*", "note": "Its own record lists a doubt.", "r²SCAN+rVV10": 0.24, "HSE06-D3(BJ)": 0.32, "rev-vdW-DF2": 0.21, "RPBE": 0.17}, {"member": "GeCl₂(g) → GeCl₂*", "note": "A path with no barrier was found."}, {"member": "GeH₂(g) → GeH₂*", "note": "A path with no barrier was found."}, {"member": "SiCl₂(g) → SiCl₂*", "note": "A path with no barrier was found."}, {"member": "SiHCl(g) → SiHCl*", "note": "A path with no barrier was found."}, {"member": "SiH₂(g) → SiH₂*", "note": "A path with no barrier was found."}, {"member": "SnCl₂(g) → SnCl₂*", "note": "Only a part of the step has a saddle."}], "agreement": {"margin": 0.03, "all methods but RPBE": {"on_each_member's_sign": {"agree": 2, "disagree": 0}, "on_each_pair's_order": {"agree": 0, "disagree": 0, "too_close_to_tell": 1}}, "all methods": {"on_each_member's_sign": {"agree": 2, "disagree": 0}, "on_each_pair's_order": {"agree": 0, "disagree": 0, "too_close_to_tell": 1}}, "HSE06-D3(BJ) against r²SCAN+rVV10": {"on_each_member's_sign": {"agree": 2, "disagree": 0}, "on_each_pair's_order": {"agree": 0, "disagree": 0, "too_close_to_tell": 1}, "mean_difference": 0.105, "mean_absolute_difference_as_percent_of_the_mean_size": 45.7, "mean_absolute_difference_in_changes_between_members_as_percent_of_their_mean_size": null}, "rev-vdW-DF2 against r²SCAN+rVV10": {"on_each_member's_sign": {"agree": 2, "disagree": 0}, "on_each_pair's_order": {"agree": 0, "disagree": 0, "too_close_to_tell": 1}, "mean_difference": -0.025, "mean_absolute_difference_as_percent_of_the_mean_size": 10.9, "mean_absolute_difference_in_changes_between_members_as_percent_of_their_mean_size": null}, "RPBE against r²SCAN+rVV10": {"on_each_member's_sign": {"agree": 2, "disagree": 0}, "on_each_pair's_order": {"agree": 0, "disagree": 0, "too_close_to_tell": 1}, "mean_difference": -0.045, "mean_absolute_difference_as_percent_of_the_mean_size": 19.6, "mean_absolute_difference_in_changes_between_members_as_percent_of_their_mean_size": null}}}, {"quantity": "the largest rise on the whole way from the reactants to the products, any desorption included, in eV", "methods_and_checks": ["Plane-wave PAW DFT on slabs in the DFT code, with no zero-point terms. A learned potential proposed the structures, r²SCAN+rVV10 converged them, and any other method is a single point on those. This sort of step missed our check against measurements. Against the measured activation energy of acetylene's sticking on Si(001), with zero-point terms added and the lowest of our mechanisms, r²SCAN+rVV10 was 0.50 eV too low (311% of its size). On the same structures the error was 0.48 eV (302%) in HSE06-D3(BJ), 0.41 eV (255%) in rev-vdW-DF2, 0.01 eV (6%) in RPBE. An apparent activation energy of sticking is only a rough measure of the saddle's energy from the gas. RPBE has no dispersion term, so can put a state that dispersion binds, as it does a large adsorbed molecule, far too high. The methods' agreement is therefore also counted without it."], "members": [{"member": "C₂H₂(g) → C₂H₂*", "note": "Its own record lists a doubt.", "r²SCAN+rVV10": 0.22, "HSE06-D3(BJ)": 0.35, "rev-vdW-DF2": 0.2, "RPBE": 0.2}, {"member": "C₂H₄(g) → C₂H₄*", "note": "Its own record lists a doubt.", "r²SCAN+rVV10": 0.24, "HSE06-D3(BJ)": 0.32, "rev-vdW-DF2": 0.21, "RPBE": 0.17}, {"member": "GeCl₂(g) → GeCl₂*", "note": "No saddle was found. Its own record lists a doubt.", "r²SCAN+rVV10": 0.0}, {"member": "GeH₂(g) → GeH₂*", "note": "No saddle was found. Its own record lists a doubt.", "r²SCAN+rVV10": 0.0}, {"member": "SiCl₂(g) → SiCl₂*", "note": "No saddle was found. Its own record lists a doubt.", "r²SCAN+rVV10": 0.0}, {"member": "SiHCl(g) → SiHCl*", "note": "No saddle was found. Its own record lists a doubt.", "r²SCAN+rVV10": 0.0}, {"member": "SiH₂(g) → SiH₂*", "note": "No saddle was found. Its own record lists a doubt.", "r²SCAN+rVV10": 0.0}, {"member": "SnCl₂(g) → SnCl₂*", "note": "Only a part of the step has a saddle."}], "agreement": {"margin": 0.03, "all methods but RPBE": {"on_each_member's_sign": {"agree": 2, "disagree": 0}, "on_each_pair's_order": {"agree": 0, "disagree": 0, "too_close_to_tell": 1}}, "all methods": {"on_each_member's_sign": {"agree": 2, "disagree": 0}, "on_each_pair's_order": {"agree": 0, "disagree": 0, "too_close_to_tell": 1}}, "HSE06-D3(BJ) against r²SCAN+rVV10": {"on_each_member's_sign": {"agree": 2, "disagree": 0}, "on_each_pair's_order": {"agree": 0, "disagree": 0, "too_close_to_tell": 1}, "mean_difference": 0.105, "mean_absolute_difference_as_percent_of_the_mean_size": 45.7, "mean_absolute_difference_in_changes_between_members_as_percent_of_their_mean_size": null}, "rev-vdW-DF2 against r²SCAN+rVV10": {"on_each_member's_sign": {"agree": 2, "disagree": 0}, "on_each_pair's_order": {"agree": 0, "disagree": 0, "too_close_to_tell": 1}, "mean_difference": -0.025, "mean_absolute_difference_as_percent_of_the_mean_size": 10.9, "mean_absolute_difference_in_changes_between_members_as_percent_of_their_mean_size": null}, "RPBE against r²SCAN+rVV10": {"on_each_member's_sign": {"agree": 2, "disagree": 0}, "on_each_pair's_order": {"agree": 0, "disagree": 0, "too_close_to_tell": 1}, "mean_difference": -0.045, "mean_absolute_difference_as_percent_of_the_mean_size": 19.6, "mean_absolute_difference_in_changes_between_members_as_percent_of_their_mean_size": null}}}, {"quantity": "the saddle's energy from the gas, in eV", "methods_and_checks": ["Plane-wave PAW DFT on slabs in the DFT code, with no zero-point terms. A learned potential proposed the structures, r²SCAN+rVV10 converged them, and any other method is a single point on those. This sort of step missed our check against measurements. Against the measured activation energy of acetylene's sticking on Si(001), with zero-point terms added and the lowest of our mechanisms, r²SCAN+rVV10 was 0.50 eV too low (311% of its size). On the same structures the error was 0.48 eV (302%) in HSE06-D3(BJ), 0.41 eV (255%) in rev-vdW-DF2, 0.01 eV (6%) in RPBE. An apparent activation energy of sticking is only a rough measure of the saddle's energy from the gas. RPBE has no dispersion term, so can put a state that dispersion binds, as it does a large adsorbed molecule, far too high. The methods' agreement is therefore also counted without it."], "members": [{"member": "C₂H₂(g) → C₂H₂*", "note": "Its own record lists a doubt.", "r²SCAN+rVV10": -0.35, "HSE06-D3(BJ)": -0.28, "rev-vdW-DF2": -0.28, "RPBE": 0.14}, {"member": "C₂H₄(g) → C₂H₄*", "note": "Its own record lists a doubt.", "r²SCAN+rVV10": -0.47, "HSE06-D3(BJ)": -0.43, "rev-vdW-DF2": -0.38, "RPBE": 0.11}, {"member": "GeCl₂(g) → GeCl₂*", "note": "A path with no barrier was found."}, {"member": "GeH₂(g) → GeH₂*", "note": "A path with no barrier was found."}, {"member": "SiCl₂(g) → SiCl₂*", "note": "A path with no barrier was found."}, {"member": "SiHCl(g) → SiHCl*", "note": "A path with no barrier was found."}, {"member": "SiH₂(g) → SiH₂*", "note": "A path with no barrier was found."}, {"member": "SnCl₂(g) → SnCl₂*", "note": "Only a part of the step has a saddle."}], "agreement": {"margin": 0.03, "all methods but RPBE": {"on_each_member's_sign": {"agree": 2, "disagree": 0}, "on_each_pair's_order": {"agree": 1, "disagree": 0}}, "all methods": {"on_each_member's_sign": {"agree": 0, "disagree": 2}, "on_each_pair's_order": {"agree": 0, "disagree": 0, "too_close_to_tell": 1}}, "HSE06-D3(BJ) against r²SCAN+rVV10": {"on_each_member's_sign": {"agree": 2, "disagree": 0}, "on_each_pair's_order": {"agree": 1, "disagree": 0}, "mean_difference": 0.055, "mean_absolute_difference_as_percent_of_the_mean_size": 13.4, "mean_absolute_difference_in_changes_between_members_as_percent_of_their_mean_size": 25.0}, "rev-vdW-DF2 against r²SCAN+rVV10": {"on_each_member's_sign": {"agree": 2, "disagree": 0}, "on_each_pair's_order": {"agree": 1, "disagree": 0}, "mean_difference": 0.08, "mean_absolute_difference_as_percent_of_the_mean_size": 19.5, "mean_absolute_difference_in_changes_between_members_as_percent_of_their_mean_size": 16.7}, "RPBE against r²SCAN+rVV10": {"on_each_member's_sign": {"agree": 0, "disagree": 2}, "on_each_pair's_order": {"agree": 0, "disagree": 0, "too_close_to_tell": 1}, "mean_difference": 0.535, "mean_absolute_difference_as_percent_of_the_mean_size": 130.5, "mean_absolute_difference_in_changes_between_members_as_percent_of_their_mean_size": 75.0}}}, {"quantity": "the adsorption energy, in eV", "methods_and_checks": ["Plane-wave PAW DFT on slabs in the DFT code, with no zero-point terms. A learned potential proposed the structures, r²SCAN+rVV10 converged them, and any other method is a single point on those. This sort of step missed our check against measurements. Against the measured activation energy of acetylene's sticking on Si(001), with zero-point terms added and the lowest of our mechanisms, r²SCAN+rVV10 was 0.50 eV too low (311% of its size). On the same structures the error was 0.48 eV (302%) in HSE06-D3(BJ), 0.41 eV (255%) in rev-vdW-DF2, 0.01 eV (6%) in RPBE. An apparent activation energy of sticking is only a rough measure of the saddle's energy from the gas. RPBE has no dispersion term, so can put a state that dispersion binds, as it does a large adsorbed molecule, far too high. The methods' agreement is therefore also counted without it."], "members": [{"member": "C₂H₂(g) → C₂H₂*", "note": "Its own record lists a doubt.", "r²SCAN+rVV10": -0.57, "HSE06-D3(BJ)": -0.63, "rev-vdW-DF2": -0.48, "RPBE": -0.05}, {"member": "C₂H₄(g) → C₂H₄*", "note": "Its own record lists a doubt.", "r²SCAN+rVV10": -0.71, "HSE06-D3(BJ)": -0.75, "rev-vdW-DF2": -0.59, "RPBE": -0.06}, {"member": "SnCl₂(g) → SnCl₂*", "note": "The gas was only found bound by one of the step's own new bonds."}], "agreement": {"margin": 0.03, "all methods but RPBE": {"on_each_member's_sign": {"agree": 2, "disagree": 0}, "on_each_pair's_order": {"agree": 1, "disagree": 0}}, "all methods": {"on_each_member's_sign": {"agree": 2, "disagree": 0}, "on_each_pair's_order": {"agree": 0, "disagree": 0, "too_close_to_tell": 1}}, "HSE06-D3(BJ) against r²SCAN+rVV10": {"on_each_member's_sign": {"agree": 2, "disagree": 0}, "on_each_pair's_order": {"agree": 1, "disagree": 0}, "mean_difference": -0.05, "mean_absolute_difference_as_percent_of_the_mean_size": 7.8, "mean_absolute_difference_in_changes_between_members_as_percent_of_their_mean_size": 14.3}, "rev-vdW-DF2 against r²SCAN+rVV10": {"on_each_member's_sign": {"agree": 2, "disagree": 0}, "on_each_pair's_order": {"agree": 1, "disagree": 0}, "mean_difference": 0.105, "mean_absolute_difference_as_percent_of_the_mean_size": 16.4, "mean_absolute_difference_in_changes_between_members_as_percent_of_their_mean_size": 21.4}, "RPBE against r²SCAN+rVV10": {"on_each_member's_sign": {"agree": 2, "disagree": 0}, "on_each_pair's_order": {"agree": 0, "disagree": 0, "too_close_to_tell": 1}, "mean_difference": 0.585, "mean_absolute_difference_as_percent_of_the_mean_size": 91.4, "mean_absolute_difference_in_changes_between_members_as_percent_of_their_mean_size": 92.9}}}, {"quantity": "the reaction energy, in eV", "methods_and_checks": ["Plane-wave PAW DFT on slabs in the DFT code, with no zero-point terms. A learned potential proposed the structures, r²SCAN+rVV10 converged them, and any other method is a single point on those. This sort of step missed our check against measurements. Against the measured activation energy of acetylene's sticking on Si(001), with zero-point terms added and the lowest of our mechanisms, r²SCAN+rVV10 was 0.50 eV too low (311% of its size). On the same structures the error was 0.48 eV (302%) in HSE06-D3(BJ), 0.41 eV (255%) in rev-vdW-DF2, 0.01 eV (6%) in RPBE. An apparent activation energy of sticking is only a rough measure of the saddle's energy from the gas. RPBE has no dispersion term, so can put a state that dispersion binds, as it does a large adsorbed molecule, far too high. The methods' agreement is therefore also counted without it."], "members": [{"member": "C₂H₂(g) → C₂H₂*", "note": "Its own record lists a doubt.", "r²SCAN+rVV10": -2.04, "HSE06-D3(BJ)": -2.01, "rev-vdW-DF2": -1.53, "RPBE": -1.09}, {"member": "C₂H₄(g) → C₂H₄*", "note": "Its own record lists a doubt.", "r²SCAN+rVV10": -1.44, "HSE06-D3(BJ)": -1.41, "rev-vdW-DF2": -0.92, "RPBE": -0.42}, {"member": "GeCl₂(g) → GeCl₂*", "note": "Its own record lists a doubt.", "r²SCAN+rVV10": -1.68, "HSE06-D3(BJ)": -1.71, "rev-vdW-DF2": -1.08, "RPBE": -0.46}, {"member": "GeH₂(g) → GeH₂*", "note": "Its own record lists a doubt.", "r²SCAN+rVV10": -2.72, "HSE06-D3(BJ)": -2.65, "rev-vdW-DF2": -2.09, "RPBE": -1.66}, {"member": "SiCl₂(g) → SiCl₂*", "note": "Its own record lists a doubt.", "r²SCAN+rVV10": -2.39, "HSE06-D3(BJ)": -2.41, "rev-vdW-DF2": -1.74, "RPBE": -1.15}, {"member": "SiHCl(g) → SiHCl*", "note": "Its own record lists a doubt.", "r²SCAN+rVV10": -2.91, "HSE06-D3(BJ)": -2.87, "rev-vdW-DF2": -2.25, "RPBE": -1.82}, {"member": "SiH₂(g) → SiH₂*", "note": "Its own record lists a doubt.", "r²SCAN+rVV10": -3.26, "HSE06-D3(BJ)": -3.2, "rev-vdW-DF2": -2.63, "RPBE": -2.25}], "agreement": {"margin": 0.03, "all methods but RPBE": {"on_each_member's_sign": {"agree": 7, "disagree": 0}, "on_each_pair's_order": {"agree": 21, "disagree": 0}}, "all methods": {"on_each_member's_sign": {"agree": 7, "disagree": 0}, "on_each_pair's_order": {"agree": 21, "disagree": 0}}, "HSE06-D3(BJ) against r²SCAN+rVV10": {"on_each_member's_sign": {"agree": 7, "disagree": 0}, "on_each_pair's_order": {"agree": 21, "disagree": 0}, "mean_difference": 0.0257, "mean_absolute_difference_as_percent_of_the_mean_size": 1.7, "mean_absolute_difference_in_changes_between_members_as_percent_of_their_mean_size": 5.5}, "rev-vdW-DF2 against r²SCAN+rVV10": {"on_each_member's_sign": {"agree": 7, "disagree": 0}, "on_each_pair's_order": {"agree": 21, "disagree": 0}, "mean_difference": 0.6, "mean_absolute_difference_as_percent_of_the_mean_size": 25.5, "mean_absolute_difference_in_changes_between_members_as_percent_of_their_mean_size": 8.6}, "RPBE against r²SCAN+rVV10": {"on_each_member's_sign": {"agree": 7, "disagree": 0}, "on_each_pair's_order": {"agree": 21, "disagree": 0}, "mean_difference": 1.08, "mean_absolute_difference_as_percent_of_the_mean_size": 46.2, "mean_absolute_difference_in_changes_between_members_as_percent_of_their_mean_size": 15.8}}}]}